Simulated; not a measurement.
{"formula": "LiPtBi2", "space_group": "P-3m1", "property": "electric field gradients and quadrupole couplings", "method": {"name": "r²SCAN", "program": "dft", "known_error": "These runs use's own PAW data, which differ from the ground state's."}, "notes": ["Spin–orbit coupling is left out, which can move the gradients at and beside Pt and Bi. In our tests it moved some heavy elements' by next to nothing, and Bi's in Bi₂Se₃ by over half.", "We haven't compared a gradient at Pt with measurement, so the known error doesn't cover it."], "caution": "Some of these results are doubtful; see the notes after them.", "values": {"sites": {"Li": {"Vzz_1e21_V_per_m2": -0.15, "asymmetry": 0.0, "isotope": "7Li", "quadrupole_coupling_size_MHz": 0.144, "highest_NQR_line_MHz": 0.072}, "Pt": {"Vzz_1e21_V_per_m2": 5.72, "asymmetry": 0.0}, "Bi": {"Vzz_1e21_V_per_m2": 10.2, "asymmetry": 0.0, "Vzz_axis": "along c", "isotope": "209Bi", "quadrupole_coupling_size_MHz": 104, "highest_NQR_line_MHz": 17.3}}}, "structure": {"cell": {"a": 4.387, "c": 5.59}, "sites": [["Li", "1a", 0, 0, 0], ["Pt", "1b", 0, 0, 0.5], ["Bi", "2d", "1/3", "2/3", 0.2799]], "relaxed_in": "r²SCAN", "starting_structure": "a calculated one, made by putting other elements into a structure from the Materials Project or the Crystallography Open Database and relaxing it with the learned potential PET-OMat"}, "ground_state": {"method": "r²SCAN", "program": "dft", "energy_above_hull_meV_per_atom": 0, "magnetic_order": "none"}, "notes_on_the_results": {"notes": ["The gradients are for atoms at rest. Vzz is the tensor's principal value of largest size. A coupling is the size of eQVzz/h, for the isotope's tabulated quadrupole moment Q (Stone, IAEA, INDC(NDS)-0833, 2021, and for Bi arXiv:2503.19488).", "By Löwdin's projections in the DFT code, Bi's p orbital along the axis of Vzz holds 1.11 electrons, and the two across it 1.15 each on average. These counts move charge from anions to cations, so they compare only between sites with like neighbours, and to about 0.03 electron. In our tests an imbalance of under 0.2 electron followed the gradient poorly.", "The gradient at Pt is what is left of large parts that cancel.", "At Li and Pt, a coarser mesh of k-points may change the gradient by up to a quarter, or by 0.04 × 10²¹ V/m² where it is small."]}, "run_times": {"this_property": ["r²SCAN single point with electric field gradients (4 atoms, 12,348 k-points): 88 s on 4 vCPUs (Intel Xeon).", "r²SCAN single point with electric field gradients on a coarser k-mesh as a check (4 atoms, 4,500 k-points): 42 s on 4 vCPUs (Intel Xeon).", "r²SCAN single point (4 atoms, 2,304 k-points): 24 s on 4 vCPUs (Intel Xeon).", "Together these used 10 vCPU-minutes."]}}